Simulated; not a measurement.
{"formula": "PtV2Se7", "space_group": "C2/m", "property": "relaxed structure and formation energy", "method": {"name": "r²SCAN+rVV10", "program": "dft", "known_error": "On layered crystals in our tests, it missed measured formation enthalpies by 0.08 eV per atom and volumes by 1.9% on average. Its competing phases and elements may have used any of our builds. Put on one zero, their energies agreed within 0.13 meV per atom in nine of ten, but about one magnetic run in fifty ended in another state."}, "notes": ["The values with spin–orbit coupling rest on a further run, with no atom moved and the spins started along c. All the others leave it out.", "The hull is built from a list of measured and predicted phases of these elements, in the same method. Most of those were relaxed by a learned potential and then loosely by DFT, which in a few left the potential's cell as it was.", "In our tests the cohesive energies of 22 transition metals missed by 0.4 eV per atom on average, and a compound carries its elements' errors in proportion.", "The states at the Fermi level are averaged over about 0.1 eV.", "A label such as V1 counts that element's sites, in the structure's order.", "The formation energy is relative to fcc Pt, bcc V and trigonal Se.", "Our list of phases has no other structure of this formula, so none was compared.", "Without a U, r²SCAN+rVV10 can turn an insulating sulfide or selenide with moments into a metal, as r²SCAN did GaV₄S₈ in our tests, though most such metals had no gap in HSE06 either.", "r²SCAN+rVV10 can give a metal moments that are too large, or that the real one lacks, and can choose the wrong order."], "values": {"formation_energy_eV_per_atom": -0.569, "energy_above_hull_meV_per_atom": 79, "cohesive_energy_eV_per_atom": 4.06, "band_gap_eV": 0.0, "states_at_fermi_level_per_eV_per_atom": 0.16, "unenhanced_sommerfeld_coefficient_mJ_per_K2_per_mol_of_atoms": 0.37, "density_g_per_cm3": 6.81, "volume_Å3_per_atom": 20.73, "magnetic_order": "antiferromagnetic", "kind_of_order_is_decided_in_this_method": true, "net_moment_μB_per_formula_unit": 0.0, "formation_energy_with_spin_orbit_eV_per_atom": -0.566, "band_gap_with_spin_orbit_eV": 0.0, "states_at_fermi_level_with_spin_orbit_per_eV_per_atom": 0.16, "dimensions_of_bonding": 2, "is_polar": false, "nearest_neighbours_Å": {"V–Se": 2.39, "Pt–Se": 2.48, "Se–Se": 2.52}, "neighbours": {"Pt": "6 Se at 2.48 to 2.71 Å and 2 V at 2.98 Å [PtSe₆ octahedron, angles 76 to 103°]", "V1": "6 Se at 2.39 to 2.58 Å and 2 Pt at 2.98 Å [VSe₆ octahedron, angles 78 to 109°]", "V2": "8 Se (4 at 2.53, 2 at 2.55 and 2 at 2.67 Å)", "Se1": "1 Se at 2.52 Å and 2 V at 2.53 Å", "Se2": "1 Se at 2.52 Å, 2 V at 2.53 Å and 1 Pt at 2.71 Å", "Se3": "3 V (2 at 2.54 and 1 at 2.58 Å)", "Se4": "2 Pt at 2.48 Å, 1 V at 2.67 Å and 2 Se at 3.04 Å", "Se5": "3 V (2 at 2.55 and 1 at 2.67 Å) and 4 Se (2 at 3.04 and 2 at 3.09 Å)", "Se6": "2 V at 2.46 Å and 1 Pt at 2.54 Å", "Se7": "1 V at 2.39 Å and 2 Pt at 2.51 Å"}, "shortest_distances_of_other_pairs_Å": {"Pt–Pt": 3.42, "V–V": 3.42}, "lowest_mixture_of_other_formulas": [{"formula": "V5Se8", "space_group": "C2/m", "share_of_atoms": 0.359, "formation_energy_eV_per_atom": -0.987, "structure_is_from": "the Materials Project"}, {"formula": "V2Se9", "space_group": "C2/c", "share_of_atoms": 0.341, "formation_energy_eV_per_atom": -0.471, "structure_is_from": "the Materials Project"}, {"formula": "PtSe2", "space_group": "P-3m1", "share_of_atoms": 0.3, "formation_energy_eV_per_atom": -0.443, "structure_is_from": "the Materials Project"}], "energy_above_that_mixture_meV_per_atom": 79}, "structure": {"cell": {"a": 13.835, "b": 3.424, "c": 18.551, "beta": 109.31}, "sites": [["Pt", "4i", 0.1922, 0, 0.2099], ["V", "4i", 0.2665, 0, 0.9079], ["V", "4i", 0.3478, 0, 0.6015], ["Se", "4i", 0.0296, 0, 0.4201], ["Se", "4i", 0.0687, 0, 0.2967], ["Se", "4i", 0.1479, 0, 0.9897], ["Se", "4i", 0.2309, 0, 0.6909], ["Se", "4i", 0.2949, 0, 0.4494], ["Se", "4i", 0.3501, 0, 0.1688], ["Se", "4i", 0.4206, 0, 0.8766]], "relaxed_in": "r²SCAN+rVV10", "before_relaxation": {"source": "a calculated one from the Open Quantum Materials Database", "space_group": "C2/m", "cell": {"a": 14.339, "b": 3.416, "c": 18.637, "beta": 109.02}, "sites": [["Pt", "4i", 0.1921, 0, 0.209], ["V", "4i", 0.2683, 0, 0.9077], ["V", "4i", 0.3471, 0, 0.6003], ["Se", "4i", 0.0329, 0, 0.4215], ["Se", "4i", 0.0715, 0, 0.2981], ["Se", "4i", 0.1521, 0, 0.989], ["Se", "4i", 0.235, 0, 0.6896], ["Se", "4i", 0.2922, 0, 0.449], ["Se", "4i", 0.3458, 0, 0.1677], ["Se", "4i", 0.4193, 0, 0.878]]}}, "notes_on_the_results": {"notes": ["DFT reaches this structure both by itself and after a learned potential has taken the relaxation's first steps. No distortion of lower symmetry was looked for, except any that an order of spins or orbitals brings, so the crystal may be unstable against one.", "Through its 6 Se, Pt shares edges with 2 Pt and 4 V. Through its 6 Se, V1 shares edges with 2 Pt and 4 V. Through its 8 Se, V2 shares faces with 2 V, and edges with 2 Pt and 2 V.", "The strongest bonds, judged by their lengths, form layers, and the shortest contact between those is Se–Se at 3.33 Å.", "In its magnetic order, a distortion shifts atoms by up to 0.05 Å, which is averaged out in the structure that is given. Before that averaging, half of V1 has 6 Se at 2.39 to 2.58 Å and half has 6 Se at 2.39 to 2.57 Å.", "It has no gap, as the valence and conduction bands overlap, by at least 0.32 eV.", "With spin–orbit coupling it has no gap, as the valence and conduction bands overlap by at least 0.27 eV. Without it there is none, as they overlap by at least 0.32 eV. The two overlaps come from different k-points, so a change in them needn't all be the coupling's."]}, "run_times": {"relaxation_and_ground_state": ["The learned potential PET-OMat, first guess at the structure, which DFT may not use (20 atoms): 10 s on 4 vCPUs (Intel Xeon).", "r²SCAN+rVV10 single point, 23 runs: from 10 s (20 atoms, 96 k-points, spin-polarised, light settings) to 4.8 min (80 atoms, 24 k-points, spin-polarised, light settings) on 16 vCPUs, summing to 31 min.", "r²SCAN+rVV10 relaxation, 10 runs (spin-polarised): from 52 s (20 atoms, 45 k-points, 6 steps) to 40 min (80 atoms, 30 k-points, 12 steps) on 16 vCPUs, summing to 2.0 h.", "r²SCAN+rVV10 single point (80 atoms, 30 k-points, spin-polarised, light settings): 5.6 min on 16 vCPUs (AMD EPYC).", "r²SCAN+rVV10 single point with band energies, 3 runs (80 atoms, 80 k-points, spin-polarised): from 5.9 min (bands at 45 k-points) to 38 min (bands at 107 k-points) on 16 vCPUs, summing to 50 min.", "r²SCAN+rVV10 single point with density of states (80 atoms, 18 k-points, 144-point k-mesh for the density of states, spin-polarised): 3.8 min on 16 vCPUs (AMD EPYC).", "r²SCAN+rVV10+SOC single point with density of states (80 atoms, 18 k-points, 144-point k-mesh for the density of states): 62 min on 16 vCPUs (Intel Xeon).", "r²SCAN+rVV10+SOC single point with band energies (80 atoms, 18 k-points, bands at 12 k-points): 9.9 min on 16 vCPUs (AMD EPYC).", "Together these used 75 vCPU-hours."]}}